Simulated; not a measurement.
{"formula": "Rb2PdI2Br4", "space_group": "I4/mmm", "property": "large polarons", "method": {"name": "r²SCAN+rVV10, by Fröhlich's model and Feynman's solution of it, from the band masses, the Born charges and the vibrations at Γ, with the response to a field in r²SCAN", "program": "dft", "known_error": "In our tests on six simple semiconductors and halides, the electrons' coupling lay within 20% of the value that follows from measurements in five (listed by Devreese, arXiv:cond-mat/0004497) and was half of it in CuCl (whose measured phonon we took from memory), and holes, edges of d or f bands and compounds of Pb, Bi or Po weren't tested."}, "notes": ["Spin–orbit coupling is left out. Where an edge is made of the levels of I or Br, other than s levels, it can change that carrier's mass severalfold, and the other values change with the mass.", "Masses are in electron masses, at the polar phonons' energy from each band edge, and α is the Fröhlich coupling. The model leaves out short-range forces, which can trap a carrier whatever its α.", "Here k is in the reciprocal vectors of the cell that is given.", "The remaining notes are on the crystal's structure and ground state.", "With spin–orbit coupling a gap in r²SCAN+rVV10 is usually too narrow, so it needn't be nearer the real one than the gap without."], "caution": "Some of these results are doubtful; see the notes after them.", "structure": {"cell": {"a": 8.266, "c": 8.796}, "sites": [["Rb", "4d", 0, 0.5, 0.25], ["Pd", "2a", 0, 0, 0], ["I", "4e", 0, 0, 0.3364], ["Br", "8h", 0.2101, 0.2101, 0]], "relaxed_in": "r²SCAN+rVV10", "starting_structure": "a measured one from the Crystallography Open Database"}, "values": {"electron_frohlich_coupling": null, "electron_polaron_binding_meV": null, "electron_polaron_mass_m_e": null, "hole_frohlich_coupling": null, "hole_polaron_binding_meV": null, "hole_polaron_mass_m_e": null, "mean_longitudinal_polar_phonon_meV": null}, "ground_state": {"method": "r²SCAN+rVV10", "program": "dft", "energy_above_hull_meV_per_atom": 7, "magnetic_order": "none"}, "notes_on_the_results": {"notes": ["A polar vibration is so soft that the coupling depends on small errors in the forces. The lowest polar one lies at 43 cm⁻¹, and its kinetic energy is 66% Rb and 29% I. Adding (2.5 meV)² to the square of each vibration's energy changes the coupling by more than our limit of 8%.", "ε∞ is 9.98 and ε₀ is 24.8, and 1/ε∞ − 1/ε₀, as a mean over directions, is 0.0679. The longitudinal polar modes that screen most lie between 7 and 15 meV. Of all this, only ε∞ counts as a value.", "Electrons, at the zone-boundary point k = (0, 0, 1): the conductivity mass is 0.14, and α uses ⟨√m⟩² = 0.25. Summed over the polar modes, α is 1.49, and with a mean phonon of 10 meV the length √(ħ/2mω) is 39.7 Å. The polaron is bound by 14.7 meV, and its mass is 0.21. With the band's anisotropy, the coupling is taken to add to the polaron's mass as α = 1.98 would in a round band. By direction and band, the masses run from about 0.053 to 0.97 or more, so one mass stands for them only roughly. None of these numbers for the electrons counts as a value, since they rest on that soft vibration.", "Holes, at Γ: the conductivity mass is 0.86, and α uses ⟨√m⟩² = 1.3, over 2 bands. Summed over the polar modes, α is 3.07, and with a mean phonon of 10 meV the length √(ħ/2mω) is 17.0 Å. The polaron is bound by 32.2 meV, and its mass is 1.7. The bands' mixing, which is left out, would make the polaron heavier. By direction and band, the masses run from about 0.51 to 27 or more, so one mass stands for them only roughly. None of these numbers for the holes counts as a value, since they rest on that soft vibration.", "With so narrow a calculated gap, ε∞ and a light band's mass can be far off, and the polarons' values with them.", "The remaining notes are on the crystal's structure and ground state.", "Its volume ends 6% smaller than in the measured structure from which it began, which is beyond the usual error.", "In r²SCAN+rVV10, a gap as narrow as this crystal's is often half the real one, or less."]}, "run_times": {"this_property": ["r²SCAN+rVV10 finite-difference Γ-point phonons with their ground state (9 atoms, 5×5×5 k-mesh): 45 s on 16 vCPUs (AMD EPYC).", "r²SCAN DFPT permittivity and Born charges with their ground state (9 atoms, 5×5×5 k-mesh, 7×7×7 k-mesh for the density and further k-points of its own for the field's response): 65 s on 16 vCPUs (AMD EPYC).", "r²SCAN+rVV10 single point with band energies, 2 runs (9 atoms, 72 k-points, bands at 49 k-points): 8 to 9 s each on 16 vCPUs (AMD EPYC).", "Together these used 34 vCPU-minutes."]}}